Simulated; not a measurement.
{"formula": "Ti6FeIr", "space_group": "I4/mmm", "property": "electric field gradients and quadrupole couplings", "method": {"name": "r²SCAN", "program": "dft", "known_error": "These runs use the DFT code's usual PAW data, as the ground state did."}, "notes": ["The gradients are for atoms at rest. Vzz is the tensor's principal value of largest size. A coupling is the size of eQVzz/h, for the isotope's tabulated quadrupole moment Q (Stone, IAEA, INDC(NDS)-0833, 2021). A site's number counts its element's sites in the structure's order.", "Spin–orbit coupling is left out, which can move the gradients at and beside Ir. In our tests it moved some heavy elements' by next to nothing, and Bi's in Bi₂Se₃ by over half.", "The remaining notes are on the crystal's structure and ground state.", "r²SCAN puts the magnetic metals Cr, Fe and Co too low in energy beside many of their compounds, so one that has been made can seem unstable, most of all where that element is among its competing phases.", "r²SCAN can give a metal moments that are too large, or that the real one lacks, and can choose the wrong order."], "caution": "Some of these results are doubtful; see the notes after them.", "structure": {"cell": {"a": 4.33, "c": 13.361}, "sites": [["Ti", "4e", 0, 0, 0.2482], ["Ti", "8g", 0, 0.5, 0.1129], ["Fe", "2a", 0, 0, 0], ["Ir", "2b", 0, 0, 0.5]], "relaxed_in": "r²SCAN", "starting_structure": "a calculated one from the Alexandria database"}, "values": {"sites": {"Ti1": {"Vzz_1e21_V_per_m2": 2.2, "asymmetry": 0.0, "isotope": "49Ti", "quadrupole_coupling_size_MHz": 13.2, "highest_NQR_line_MHz": 2.82}, "Ti2": {"Vzz_1e21_V_per_m2": -0.76, "asymmetry": 0.2, "isotope": "49Ti", "quadrupole_coupling_size_MHz": 4.53, "highest_NQR_line_MHz": 0.967}, "Fe": {"Vzz_1e21_V_per_m2": -2.85, "asymmetry": 0.0}, "Ir": {"Vzz_1e21_V_per_m2": -10.1, "asymmetry": 0.0, "Vzz_axis": "along c", "isotope": "191Ir", "quadrupole_coupling_size_MHz": 200, "highest_NQR_line_MHz": 99.9}}}, "ground_state": {"method": "r²SCAN", "program": "dft", "energy_above_hull_meV_per_atom": 61, "magnetic_order": "antiferromagnetic"}, "notes_on_the_results": {"notes": ["By Löwdin's projections in the DFT code, Ir's d orbitals hold 8.01 electrons, and dxy + dx²−y² − (dxz + dyz)/2 − dz² is 0.00, with z along the axis of Vzz. These counts move charge from anions to cations, so they compare only between sites with like neighbours, and to about 0.03 electron. A positive imbalance makes Vzz more positive, but uneven p orbitals, which aren't counted, often outweigh it.", "The gradient at Ir is less sure than the known error says.", "At Ti1, Ti2 and Fe, a coarser mesh of k-points may change the gradient by up to a quarter, or by 0.04 × 10²¹ V/m² where it is small.", "The gradients are those of the magnetic state, whose order, uneven filling of the orbitals or slight distortion can give a site a gradient or an asymmetry that the structure's symmetry forbids. Where it makes a site's atoms differ, the largest is given. Vzz runs from +1.92 to +2.20 at Ti1 and from −0.76 to −0.69 at Ti2. An NQR line leaves out the hyperfine field of that order, which would split it.", "The remaining notes are on the crystal's structure and ground state.", "In its magnetic order, a distortion shifts atoms by up to 0.02 Å, which is averaged out in the structure that is given."]}, "run_times": {"this_property": ["r²SCAN single point with electric field gradients (32 atoms, 196 k-points, spin-polarised): 1.9 min on 16 vCPUs (AMD EPYC).", "r²SCAN single point with electric field gradients on a coarser k-mesh as a check (32 atoms, 98 k-points, spin-polarised): 3.0 min on 4 vCPUs (Intel Xeon).", "r²SCAN single point (32 atoms, 200 k-points, spin-polarised): 2.3 min on 16 vCPUs (AMD EPYC).", "Together these used 80 vCPU-minutes."]}}